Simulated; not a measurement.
{"material": "amorphous Hf₆₇Zr₂₅Zn₈ oxide", "nominal_atomic_percent": {"Hf": 22.95, "O": 65.75, "Zn": 2.74, "Zr": 8.56}, "how_its_cells_were_made": "The learned potential PET-MAD-S 1.6 cooled 6 melts of about 100 atoms (starting temperature 4100 to 4500 K) at 90 to 99 K/ps, with its pressure corrected to DFT's, to 45% of their starting temperature, and then to 300 K in a few ps. VASP, in r²SCAN+rVV10 without spin, then relaxed each glass's atoms and volume at 0 K. Springs kept the hot anions from pairing. So fast a quench leaves more disorder than a real glass has, and the composition may really crystallise or unmix.", "cell": "Number 2 of 6. One cell's values scatter about the glass's.", "atoms_in_the_cell": {"Hf": 23, "O": 65, "Zn": 3, "Zr": 8}, "structure": {"method": "A learned potential's quench, last relaxed in r²SCAN+rVV10 by our DFT code.", "cubic_cell_side_angstrom": 10.652, "positions_angstrom": {"Hf": [[9.04, 9.15, 10.21], [10.65, 3.08, 8.45], [6.67, 6.92, 9.93], [2.63, 5.72, 0.76], [10.32, 2.73, 4.9], [5.23, 1.85, 2.52], [8.28, 0.76, 6.97], [0.05, 5.26, 2.74], [0.24, 9.13, 5.56], [0.97, 8.7, 1.3], [2.5, 7.37, 3.85], [8.82, 0.46, 2.73], [5.23, 5.95, 2.84], [3.45, 4.05, 7.82], [1.97, 8.6, 8.78], [7.28, 1.56, 10.52], [5.14, 1.15, 6.05], [5.12, 9.48, 8.48], [3.98, 1.39, 9.65], [8.06, 8.25, 7.16], [2.05, 0.98, 6.7], [4.87, 6.76, 6.58], [7.62, 4.08, 2.22]], "O": [[5.2, 10.62, 1.69], [9.69, 8.77, 1.6], [5.7, 0.75, 4.18], [0.81, 0.39, 5.01], [6.35, 10.12, 6.82], [7.59, 8.09, 0.57], [5.12, 8.17, 10.21], [0.16, 0.86, 2.31], [3.58, 4.91, 9.83], [5.86, 0.35, 9.61], [2.39, 10.04, 1.55], [8.41, 9.97, 8.48], [5.74, 3.79, 3.06], [7.38, 1.85, 2.25], [8.48, 0.18, 0.58], [5.4, 2.4, 0.49], [1.16, 9.87, 7.3], [2.3, 7.66, 10.64], [1.61, 5.48, 4.35], [3.71, 8.18, 7.63], [3.04, 5.61, 6.6], [6.2, 7.74, 8.05], [7.49, 4.41, 6.04], [8.06, 3.37, 0.42], [4.33, 6.56, 4.59], [3.25, 1.97, 3.19], [0.9, 3.31, 3.25], [7.26, 5.86, 3.42], [9.67, 7.21, 6.33], [6.9, 5.02, 9.38], [0.94, 7.09, 8.24], [6.86, 2.05, 6.46], [3.66, 9.11, 3.56], [5.98, 7.92, 2.61], [8.52, 7.44, 9.03], [5.04, 2.86, 8.59], [4.07, 2.98, 5.92], [9.15, 4.0, 3.55], [3.74, 7.09, 1.93], [10.19, 4.57, 5.81], [9.05, 5.63, 1.39], [9.04, 9.7, 6.04], [0.98, 4.54, 0.96], [10.63, 2.31, 10.24], [8.91, 1.34, 4.56], [1.6, 2.77, 5.66], [6.13, 5.59, 1.02], [3.41, 4.75, 2.45], [5.3, 5.09, 7.43], [0.38, 9.29, 10.06], [1.03, 8.96, 3.56], [9.67, 6.79, 3.68], [1.68, 7.71, 5.66], [3.31, 0.34, 5.31], [1.36, 4.46, 8.05], [1.27, 6.83, 2.15], [9.19, 4.38, 8.43], [10.14, 1.81, 6.94], [2.78, 1.99, 0.46], [7.92, 9.49, 3.4], [6.98, 7.14, 5.8], [2.34, 2.19, 8.36], [3.44, 9.99, 9.8], [8.0, 2.0, 8.68], [3.98, 0.45, 7.64]], "Zn": [[5.81, 9.57, 3.58], [5.34, 4.22, 10.42], [8.91, 4.93, 10.22]], "Zr": [[1.06, 2.39, 1.21], [0.95, 5.93, 6.63], [7.01, 3.75, 7.77], [8.1, 7.65, 2.48], [8.5, 5.79, 5.17], [4.18, 9.02, 1.14], [2.31, 0.06, 3.56], [2.83, 3.73, 4.3]]}}, "density": {"method": "The volume that VASP's r²SCAN+rVV10 gave after the learned potential's quench.", "known_error": "It was 4% from the measured density (root mean square) in 45 oxide glasses and dense films.", "g_per_cm3": 8.34}, "thermal_conductivity": {"method": "Calculated by the harmonic theory of Allen and Feldman, in r²SCAN+rVV10 without spin, by our plane-wave PAW DFT code. That relaxed the cell's atoms again at its volume, to 0.003 eV/Å, and found its force constants by perturbation theory, at 500 eV and Γ. They were interpolated to 4×4×4 wavevectors, with the long-ranged forces of the Born charges. A mode's diffusivity sums its couplings to the others by the heat flux, and we gave that sum's delta function a Gaussian's standard deviation of 1.1 meV, which is four spacings of the lower half of the modes. The modes have Bose–Einstein statistics, and the structure is frozen at every temperature. Anharmonicity, the long free paths of sound waves, any electrons' heat and a film's interfaces are left out.", "known_error": "It usually reads low, and it failed its check on films. For about 55 bulk oxide glasses at room temperature, it gave a median 0.8 of the measured value, and 0.65 to 1.1 for eight in ten. About a quarter of those were measured as diffusivities, which we multiplied by our own heat capacities. For 19 oxide and nitride films the median was 0.8 too, but that range was 0.5 to 1.6, and it predicted the changes between one laboratory's films no better than assuming none. In–Zn and In–Ga–Zn oxides read 0.45 to 0.75, and no oxide of Hf or Zr could be checked. Other temperatures are nearly unchecked, and the cold values can be much lower still, as Si₃N₄'s was at 100 K.", "at_300_k_w_per_m_k": 0.867, "along_x_y_and_z_at_300_k_w_per_m_k": [0.854, 0.902, 0.846], "by_temperature_w_per_m_k": {"100 K": 0.422, "150 K": 0.587, "200 K": 0.712, "250 K": 0.802, "300 K": 0.867, "400 K": 0.947, "500 K": 0.992, "600 K": 1.02}}, "dielectric_response": {"method": "Perturbation theory in r²SCAN+rVV10 by our DFT code, on a shifted 2×2×2 mesh, with the ions' part from the harmonic modes at Γ. One soft mode can dominate that part in a cell.", "known_error": "These weren't themselves checked against measurements. In 356 oxide cells both constants were a median 2% above those of a method in VASP, whose static constant erred by about 25% against measured oxides. That one was 1.6 to 1.8 times too high for five of nine films with much La or Zr, and only 0.4 to 0.6 of the four highest measured constants, those of Nb₂O₅, SrTa₂O₆, LaLuO₃ and a bismuth borate.", "electronic_dielectric_constant": 4.47, "static_dielectric_constant": 20.9, "mean_born_charges_e": {"Hf": 4.95, "O": -2.49, "Zn": 2.21, "Zr": 5.18}}, "run_times": ["r²SCAN+rVV10 relaxation, perturbation theory with a field and Allen–Feldman sums in our DFT code (99 atoms): 775 s on 16 vCPUs (AMD EPYC)."]}